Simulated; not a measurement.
{"formula": "EuAsO2I", "space_group": "P2_1/m", "property": "effective masses", "method": {"name": "r²SCAN without spin–orbit coupling or phonons, as the bare bands' conductivity masses, averaged over each edge's carriers at 300 K", "program": "The DFT code and BoltzTraP2 26.3.1", "known_error": "We have no test on magnets or on bands as narrow as its holes', whose masses depend strongly on the functional, and whose real carriers often hop as small polarons."}, "notes": ["A carrier's mass is the harmonic mean over directions.", "The distance to the next band is the least at one k-point, among the states within 0.1 eV of the edge.", "A density-of-states mass is that of one band with both spins which would hold as many carriers.", "The moments are held in their order, which a real crystal may have lost at 300 K. Another order, even of nearly the same energy, can halve or double a heavy mass.", "Values are capped at 50 mₑ. A heavier mass is only rough, and the interpolation's noise can make it far too light.", "r²SCAN puts europium's filled 4f states too high, so the holes here may be theirs where a real crystal's aren't.", "Coordinates of k are in the reciprocal axes of the conventional cell.", "The remaining notes are on the crystal's structure and ground state.", "r²SCAN can make the volume of a compound of divalent Eu 5% too small.", "r²SCAN puts europium's filled 4f states too high, so the real gap may be much wider than r²SCAN's.", "The ground state's two gaps alone don't show whether spin–orbit coupling has inverted the bands.", "With spin–orbit coupling a gap in r²SCAN is usually too narrow, unless the bands are inverted, so it needn't be nearer the real one than the gap without.", "r²SCAN can choose the wrong magnetic order, or give one to a crystal that really has none."], "caution": "Some of these results are doubtful; see the notes after them.", "structure": {"cell": {"a": 7.212, "b": 4.218, "c": 7.509, "beta": 103.45}, "sites": [["Eu", "2e", 0.0783, 0.25, 0.3169], ["As", "2e", 0.5883, 0.25, 0.3838], ["O", "2e", 0.4323, 0.25, 0.5454], ["O", "2e", 0.8254, 0.25, 0.5161], ["I", "2e", 0.2287, 0.25, 0.9341]], "relaxed_in": "r²SCAN", "starting_structure": "a calculated one from the Open Quantum Materials Database"}, "values": {"electron_mass_mₑ": 0.87, "electron_masses_by_direction_mₑ": {"along b": 0.39, "at 5° from [10−1]": 1.4, "at 7° from [101]": 7.1}, "electron_density_of_states_mass_mₑ": 2.8, "effective_density_of_conduction_states_at_300_K_per_cm3": 1.2e+20, "conduction_bottom_at": "near k = (0.28, 0.36, 0.19)", "distance_to_the_next_conduction_band_of_its_spin_eV": 0.5, "distance_to_the_conduction_bottom_of_the_other_spin_eV": 0.02, "hole_mass_mₑ": "over 50", "hole_masses_by_direction_mₑ": {"along b": 26, "normal to the ab plane": "over 50", "along a": "over 50"}, "hole_density_of_states_mass_mₑ": 23, "effective_density_of_valence_states_at_300_K_per_cm3": 2.8e+21, "valence_top_at": "near k = (0.48, 0.28, 0.03)", "distance_to_the_next_valence_band_of_its_spin_eV": 0.0, "distance_to_the_valence_top_of_the_other_spin_eV": 2.76}, "ground_state": {"method": "r²SCAN", "program": "dft", "energy_above_hull_meV_per_atom": 85, "magnetic_order": "ferromagnetic", "kind_of_order_is_decided_in_this_method": false}, "notes_on_the_results": {"notes": ["Spin–orbit coupling, which is left out, takes much of r²SCAN's gap, so the real masses may be far from these, and even several times lighter.", "Holes, whose edge lies at a point near k = (0.48, 0.28, 0.03): 26.3 mₑ along b, 120 normal to the ab plane and 170 along a, with a harmonic mean of 57. Their density-of-states mass, that of one band with both spins which would hold as many carriers as all their valleys do, is 23.4 mₑ. At the edge's own wavevector, the next band of its spin lies 0.04 eV lower. Among the states within 0.1 eV of the edge, that vertical distance falls to zero. The other spin's edge lies about 2.76 eV lower.", "The gap of these bands, 0.49 eV, is well under HSE06's, 2.31, so their edges may be other states than the real ones, or have other shapes.", "The remaining notes are on the crystal's structure and ground state.", "The magnetic order is undecided, since the lowest states are too close to rank with confidence."]}, "run_times": {"this_property": ["r²SCAN single point with band energies, 6 runs (10 atoms, 200 k-points, spin-polarised): from 22 s (bands at 2 k-points) to 51 s (bands at 320 k-points) on 16 vCPUs (Intel Xeon), summing to 3.7 min.", "BoltzTraP2, band interpolation and Boltzmann transport (10 atoms, 18 bands, 583 irreducible k-points): 9 s on 4 vCPUs (AMD EPYC).", "Together these used 60 vCPU-minutes."]}}